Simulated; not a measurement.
{"formula": "C10H18CoN2O8", "space_group": "P2_1/c", "property": "band gap", "method": {"name": "HSE06, without phonons or spin–orbit coupling", "program": "dft", "known_error": "In our tests on 44 magnetic insulators of 3d metals, HSE06 missed the measured gap, mostly an edge of absorption, by 0.7 eV on average, and was usually too wide."}, "notes": ["The least direct gap is taken within one spin.", "HSE06's band edges were sought on its k-mesh, at points where the ground state's bands lie at or near their edges, and where its own levels pointed to a narrower gap. So a place that symmetry doesn't fix is usually taken from those bands, and is only rough.", "Excitations within a partly filled d shell can absorb light far below this gap.", "Coordinates of k are in the reciprocal axes of the conventional cell.", "The remaining notes are on the crystal's structure and ground state.", "r²SCAN+rVV10 can choose the wrong magnetic order, or give one to a crystal that really has none."], "caution": "The crystal's structure or ground state is in some doubt; see the notes after the results.", "structure": {"cell": {"a": 8.293, "b": 11.827, "c": 7.879, "beta": 115.02}, "sites": [["N", "4e", 0.4243, 0.2163, 0.0242], ["H", "4e", 0.1181, 0.707, 0.5518], ["H", "4e", 0.1244, 0.6602, 0.7438], ["H", "4e", 0.1573, 0.2407, -0.065], ["H", "4e", 0.3249, 0.1244, 0.4153], ["H", "4e", 0.3128, 0.6835, 0.29], ["H", "4e", 0.3751, 0.6272, 0.5168], ["H", "4e", 0.4547, 0.5627, 0.3634], ["H", "4e", 0.47, 0.6613, 0.0904], ["H", "4e", 0.5285, 0.123, 0.6256], ["Co", "2a", 0, 0, 0], ["C", "4e", 0.007, 0.0354, 0.3823], ["C", "4e", 0.0352, 0.578, 0.9662], ["C", "4e", 0.2632, 0.177, -0.0103], ["C", "4e", 0.4205, 0.6428, 0.4075], ["C", "4e", 0.4526, 0.1657, 0.4923], ["O", "4e", 0.0168, 0.0808, 0.2437], ["O", "4e", 0.079, 0.6722, 0.9261], ["O", "4e", 0.1468, 0.6396, 0.6335], ["O", "4e", 0.233, 0.0767, 0.0146]], "relaxed_in": "r²SCAN+rVV10", "starting_structure": "a measured one from the Crystallography Open Database"}, "values": {"band_gap_eV": 4.0, "gap_type": "between opposite spins", "valence_top_at": "zone-boundary point k = (0.5, 0, 0)", "conduction_bottom_at": "zone-boundary point k = (0.5, 0, 0)", "least_direct_gap_eV": 4.33, "least_direct_gap_at": "near k = (0.5, 0, −0.33)"}, "ground_state": {"method": "r²SCAN+rVV10", "program": "dft", "energy_above_hull_meV_per_atom": 185, "band_gap_eV": 1.69, "magnetic_order": "ferromagnetic", "kind_of_order_is_decided_in_this_method": false}, "notes_on_the_results": {"notes": ["The valence top is in the majority spin, and the conduction bottom in the other.", "The remaining notes are on the crystal's structure and ground state.", "The crystal's relaxation moved far from the starting structure.", "Its volume ends 6% smaller than in the measured structure from which it began. The calculation leaves out thermal and zero-point expansion.", "The magnetic order is undecided, since the lowest states are too close to rank with confidence. The spins lie 7.1 Å or more apart and hardly couple, so they would be paramagnetic at all but the lowest temperatures."]}, "run_times": {"this_property": ["HSE06 single point with band energies (78 atoms, 12 k-points, bands at 7 k-points, spin-polarised): 1.7 min on 32 vCPUs (AMD EPYC)."]}}